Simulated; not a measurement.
{"formula": "Rb2Ag2SrI6", "space_group": "C2/m", "property": "orbital make-up of the electronic states", "method": {"name": "r²SCAN+rVV10, with Löwdin's projections of the states", "program": "our DFT code", "known_error": "In our tests on 61 crystals, our DFT code and VASP agreed within 0.05 eV on a centre and 1 point on a share nine times in ten, but another choice of orbitals often changes a share by 10 to 60% of itself, and typically moves a centre by 0.1 eV, or by 0.3 for an early metal's d and 0.7 for a metal's p."}, "notes": ["Our DFT code projects the states on free atoms' orbitals, made orthogonal by Löwdin's method, and our own script averages over energy, so counts and shares are approximate.", "A shell's centre is the mean energy of the middle 80% of its filled states, over all its element's atoms, and its marks are the means around their 10% and 90% points. Its count includes its share of the bonds, so a formally empty shell has one too.", "Energies are from the valence-band top, and states are counted down to −12 eV, or −17 for Rb 4p and I 5p. A shell may have gaps between its marks, so its centre is a mean and needn't be a level. Weight in a distant band can pull a mark far out, and the centre too.", "The shares of the highest filled and the lowest empty state are means over any states that are degenerate with them. Those within 0.3 eV can differ, since a flatter band nearby can outweigh that state.", "The empty d shell of Sr is projected on for the shares, and not for the counts.", "The d shell of Sr is wide enough to take in part of the neighbours' states, so its weight in the filled states can be too high.", "These states are calculated without spin–orbit coupling, which would split I 5p and Rb 4p.", "The remaining notes are on the crystal's structure and ground state.", "r²SCAN+rVV10 puts Cu's and Ag's filled d levels too high, so such a compound's gap is typically 1 to 2 eV too narrow, and can close."], "caution": "Some of these results are doubtful; see the notes after them.", "structure": {"cell": {"a": 15.396, "b": 8.576, "c": 8.426, "beta": 120.55}, "sites": [["Rb", "4i", 0.2461, 0, 0.7037], ["Ag", "4i", 0.4417, 0, 0.3029], ["Sr", "2a", 0, 0, 0], ["I", "4i", 0.2365, 0, 0.122], ["I", "8j", 0.0658, 0.2526, 0.3286]], "relaxed_in": "r²SCAN+rVV10", "starting_structure": "a calculated one from the Alexandria database"}, "values": {"filled_shells": {"Rb 4p": {"electrons_per_atom": 6.0, "centre_eV": -10.33, "lower_mark_eV": -10.4, "upper_mark_eV": -10.3}, "Ag 4d": {"electrons_per_atom": 9.9, "centre_eV": -2.93, "lower_mark_eV": -3.6, "upper_mark_eV": -1.1}, "I 5p": {"electrons_per_atom": 5.6, "centre_eV": -1.51, "lower_mark_eV": -3.3, "upper_mark_eV": -0.6}}, "shares_within_0.3_eV_of_the_valence_band_top_percent": {"I 5p": 78, "Ag 4d": 19, "Sr 4d": 1, "the rest": 2}, "shares_within_0.3_eV_of_the_conduction_band_bottom_percent": {"I 5p": 15, "Sr 4d": 10, "Ag 4d": 2, "the rest": 73}, "shares_of_the_highest_filled_state_percent": {"I 5p": 79, "Ag 4d": 20, "the rest": 1}, "shares_of_the_lowest_empty_state_percent": {"I 5p": 11, "Sr 4d": 2, "Ag 4d": 2, "the rest": 84}}, "ground_state": {"method": "r²SCAN+rVV10", "program": "our DFT code", "energy_above_hull_meV_per_atom": 77, "magnetic_order": "none"}, "notes_on_the_results": {"notes": ["The highest energy at which Rb 4p holds most of the states is −10.27 eV, and the next band begins 6.35 eV above that.", "The rest of the states lies in shells that aren't named, such as most elements' outer s, or in no orbital, as between the atoms. At the conduction-band bottom it is so large that the named shells are a poor description. Most metals' empty p shells aren't projected on, so their neighbours' counts and shares take in part of that weight."]}, "run_times": {"this_property": ["Our DFT code, r²SCAN+rVV10 single point with density of states, 2 runs (11 atoms, 4×4×4 k-mesh, 648-point k-mesh for the density of states): 81 to 85 s each on 16 vCPUs (Intel Xeon).", "Of these, the runs added for the analysis of the shells (methods run: r²SCAN+rVV10) used 22 vCPU-minutes.", "Of these, the runs added for the analysis of the band edges (methods run: r²SCAN+rVV10) used 23 vCPU-minutes.", "A calculation may also rest on runs that weren't added for it."]}}